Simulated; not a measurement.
{"material": "amorphous Tm₀.₉Zn₀.₁O₁.₄₅ on Ge", "family": "amorphous insulators on silicon, germanium and other cubic channels", "design": {"channel": "Ge", "host": "Tm", "guest": "Zn", "share": 0.1, "nitrogen": 0}, "what": "one periodic stack of amorphous Tm₀.₉Zn₀.₁O₁.₄₅ and Ge(001), with two interfaces", "formula": "Tm46Zn5Ge88O90", "method": "A stack is periodic, with two abrupt interfaces on Ge(001), and has no native oxide, interlayer, hydrogen or fixed charge. The insulator has just enough extra anions to take the electrons of the faces' cut bonds. The insulator was melted and quenched between the faces by the learned potential PET-MAD, with every mass set to 25 u, under restraints that keep the channel whole, its back bonds free of anions, the anions apart and the film unpolarised. Then r²SCAN relaxed it for up to about eight steps at one k-point, with the channel's inner planes held, and lined up the two sides by the potentials at their atoms. The insulator's edges are medians over 6 cells of the glass alone, which PET-MAD quenched and r²SCAN relaxed. They are from PBE0 with 1/ε∞ of exact exchange, in one snapshot of PET-MAD's zero-point and 300 K vibrations. The channel's edges are HSE06's at r²SCAN's lattice, with the valence edge raised as spin–orbit coupling raises r²SCAN's. The code is our DFT code, but for the channel's lattice and spin–orbit shift and the glass's ε∞, which are VASP's.", "check_against_measurements": {"summary": "This method failed its check, against internal photoemission from one group on 12 channels and photoemission from seven groups on silicon. Between channels, a change in the insulator's conduction edge over the channel's valence edge was 0.68 eV off (root mean square), where 0.5 was allowed and predicting no change gives 0.70. A change of insulator was 0.69 eV off for electrons, against 0.64, and 0.87 for holes, against 0.92. Without silica, both were about twice as far off as predicting no change. Against internal photoemission, the conduction edges of insulators other than silica lay 0.5 eV too low on silicon, on average, and 0.5 eV too high on germanium. Barriers for holes were 0.7 eV too high on average, and Al₂O₃'s and HfO₂'s on silicon 0.9 to 2.3 eV too high. Nine of the alloy channels weren't compared, SiGe among them. The channel's gap, which the barrier for electrons subtracts, is unchecked, as are the density, the permittivity and the bonds.", "properties": {}}, "known_limit": "Where our DFT code holds a lanthanide's 4f shell in the core, it uses pslibrary's PAW files with an added f projector. That projector was set by agreement with VASP, so a repeat in VASP isn't wholly independent.", "caveats": ["The potential feels no long-range field, and it sets where the ions near the interface end up, and so the interface's dipole. Melting eight pairs again in r²SCAN moved their mean barriers by up to 0.7 eV, and the standard errors leave that out.", "A stack has a gap if r²SCAN gives it over 0.3 eV at its one k-point. The others are averaged in, and the mean is unsound if they are the majority.", "The learned potential treated Tm as Lu. DFT has Tm with its 4f shell in the core, so the edges leave out any 4f levels.", "By our own rule, a cell is partly crystallised if its cations' strongest Bragg peak is over half a perfect crystal's. Glassy ones have 0.15 to 0.4 of it, and some lie between.", "The hybrid's gaps of these glasses can miss those of real films by about 2 eV either way. Silica's is 9.9 eV against a measured 8.9 (Afanas'ev and Stesmans, 2000)."], "this_stack": {"electron_barrier_ev": 2.07, "hole_barrier_ev": 2.692, "r2scan_gap_at_one_k_point_ev": 0.603}, "mean_of_all_stacks": {"electron_barrier_ev": 2.531, "hole_barrier_ev": 2.23, "percent_with_a_gap": 90.0}, "partly_crystallised": false, "strongest_bragg_peak_of_the_cations": 0.21, "mean_atom_of_the_channel_faces": {"bonds_to_insulator_anions": 2.25, "bonds_to_insulator_cations": 0.062, "bonds_along_the_face": 0.0, "share_with_under_four_bonds": 0.0}, "largest_force_left_ev_angstrom": 0.057, "quench_ps": 13.8, "structure_from_learned_potential": {"lattice_angstrom": [[11.361, 0.0, 0.0], [0.0, 11.361, 0.0], [0.0, 0.0, 30.713]], "sites_fractional": [["Ge", 0.0161, 0.0361, 0.4614], ["Ge", 0.2325, 0.2353, 0.4553], ["Ge", 0.0009, 0.4792, 0.4546], ["Ge", 0.2333, 0.8254, 0.4834], ["Ge", 0.4795, 0.0239, 0.4918], ["Ge", 0.7916, 0.2748, 0.4737], ["Ge", 0.5128, 0.5227, 0.4518], ["Ge", 0.7345, 0.7467, 0.4621], ["Ge", 0.1289, 0.3699, 0.4067], ["Ge", 0.391, 0.1203, 0.4206], ["Ge", 0.1245, 0.8855, 0.4174], ["Ge", 0.3543, 0.643, 0.4173], ["Ge", 0.6408, 0.3715, 0.4206], ["Ge", 0.8715, 0.1376, 0.4168], ["Ge", 0.6083, 0.8963, 0.4247], ["Ge", 0.8755, 0.6267, 0.4177], ["Ge", 0.9956, 0.2482, 0.367], ["Ge", 0.2587, 0.0043, 0.3715], ["Ge", 0.0023, 0.7506, 0.3719], ["Ge", 0.2576, 0.5042, 0.3677], ["Ge", 0.5067, 0.2518, 0.3729], ["Ge", 0.7463, 0.9999, 0.3737], ["Ge", 0.5012, 0.7552, 0.3726], ["Ge", 0.753, 0.5006, 0.3707], ["Ge", 0.125, 0.125, 0.3237], ["Ge", 0.375, 0.375, 0.3237], ["Ge", 0.125, 0.625, 0.3237], ["Ge", 0.375, 0.875, 0.3237], ["Ge", 0.625, 0.125, 0.3237], ["Ge", 0.875, 0.375, 0.3237], ["Ge", 0.625, 0.625, 0.3237], ["Ge", 0.875, 0.875, 0.3237], ["Ge", 0.0, 0.0, 0.2774], ["Ge", 0.25, 0.25, 0.2774], ["Ge", 0.0, 0.5, 0.2774], ["Ge", 0.25, 0.75, 0.2774], ["Ge", 0.5, 0.0, 0.2774], ["Ge", 0.75, 0.25, 0.2774], ["Ge", 0.5, 0.5, 0.2774], ["Ge", 0.75, 0.75, 0.2774], ["Ge", 0.125, 0.375, 0.2312], ["Ge", 0.375, 0.125, 0.2312], ["Ge", 0.125, 0.875, 0.2312], ["Ge", 0.375, 0.625, 0.2312], ["Ge", 0.625, 0.375, 0.2312], ["Ge", 0.875, 0.125, 0.2312], ["Ge", 0.625, 0.875, 0.2312], ["Ge", 0.875, 0.625, 0.2312], ["Ge", 0.0, 0.25, 0.185], ["Ge", 0.25, 0.0, 0.185], ["Ge", 0.0, 0.75, 0.185], ["Ge", 0.25, 0.5, 0.185], ["Ge", 0.5, 0.25, 0.185], ["Ge", 0.75, 0.0, 0.185], ["Ge", 0.5, 0.75, 0.185], ["Ge", 0.75, 0.5, 0.185], ["Ge", 0.125, 0.125, 0.1387], ["Ge", 0.375, 0.375, 0.1387], ["Ge", 0.125, 0.625, 0.1387], ["Ge", 0.375, 0.875, 0.1387], ["Ge", 0.625, 0.125, 0.1387], ["Ge", 0.875, 0.375, 0.1387], ["Ge", 0.625, 0.625, 0.1387], ["Ge", 0.875, 0.875, 0.1387], ["Ge", 0.0014, 0.9967, 0.0924], ["Ge", 0.2496, 0.2487, 0.0899], ["Ge", 0.0021, 0.4987, 0.0908], ["Ge", 0.2493, 0.7514, 0.0892], ["Ge", 0.4934, 0.0043, 0.0891], ["Ge", 0.7469, 0.2517, 0.0915], ["Ge", 0.5012, 0.5003, 0.0923], ["Ge", 0.747, 0.7521, 0.0934], ["Ge", 0.1186, 0.3679, 0.0427], ["Ge", 0.3665, 0.1246, 0.0376], ["Ge", 0.1288, 0.8846, 0.0418], ["Ge", 0.3763, 0.618, 0.0446], ["Ge", 0.6285, 0.3841, 0.0438], ["Ge", 0.8691, 0.1191, 0.0487], ["Ge", 0.6181, 0.8691, 0.0463], ["Ge", 0.8713, 0.628, 0.0478], ["Ge", 0.9691, 0.2517, 0.9968], ["Ge", 0.1943, 0.0464, 0.984], ["Ge", 0.9839, 0.7593, 0.0005], ["Ge", 0.2731, 0.4732, 0.9979], ["Ge", 0.494, 0.2739, 0.9972], ["Ge", 0.7623, 0.9713, 0.0014], ["Ge", 0.5099, 0.7341, 0.9976], ["Ge", 0.7288, 0.538, 0.998], ["Tm", 0.2515, 0.5817, 0.8101], ["O", 0.9076, 0.0245, 0.6903], ["O", 0.4368, 0.7951, 0.9512], ["O", 0.2492, 0.144, 0.9366], ["O", 0.0648, 0.0599, 0.5917], ["Tm", 0.001, 0.7222, 0.832], ["O", 0.161, 0.0848, 0.6741], ["O", 0.7872, 0.7649, 0.5174], ["O", 0.3313, 0.8313, 0.8567], ["O", 0.4844, 0.7409, 0.6946], ["O", 0.6353, 0.4499, 0.7056], ["Tm", 0.0847, 0.2114, 0.9063], ["Tm", 0.5324, 0.8685, 0.7439], ["O", 0.8967, 0.7132, 0.773], ["O", 0.8459, 0.9933, 0.7923], ["O", 0.9859, 0.6523, 0.5815], ["O", 0.4297, 0.5192, 0.661], ["O", 0.92, 0.5616, 0.8625], ["Tm", 0.5411, 0.3678, 0.6525], ["O", 0.9359, 0.7785, 0.6804], ["Tm", 0.2638, 0.9882, 0.8866], ["O", 0.2377, 0.5728, 0.7113], ["O", 0.5582, 0.2366, 0.9452], ["O", 0.1808, 0.1245, 0.8488], ["O", 0.8001, 0.5202, 0.9463], ["O", 0.7087, 0.0436, 0.6037], ["O", 0.5279, 0.9417, 0.81], ["Tm", 0.3, 0.6961, 0.9084], ["O", 0.0745, 0.5377, 0.5019], ["O", 0.61, 0.4902, 0.6019], ["Tm", 0.1046, 0.2241, 0.627], ["Tm", 0.9717, 0.8012, 0.5408], ["O", 0.6225, 0.8077, 0.8854], ["O", 0.4336, 0.2875, 0.6991], ["Tm", 0.5545, 0.6547, 0.6356], ["O", 0.7209, 0.7413, 0.6306], ["Zn", 0.5428, 0.9218, 0.9217], ["O", 0.7054, 0.2132, 0.7382], ["O", 0.5375, 0.2664, 0.5908], ["O", 0.9485, 0.0752, 0.8919], ["O", 0.6872, 0.0878, 0.8544], ["Tm", 0.7172, 0.9087, 0.8335], ["O", 0.5675, 0.7253, 0.5679], ["O", 0.6839, 0.933, 0.7158], ["O", 0.169, 0.8033, 0.6693], ["Tm", 0.408, 0.8115, 0.5577], ["Tm", 0.3396, 0.1325, 0.7141], ["O", 0.942, 0.2791, 0.5853], ["Tm", 0.1404, 0.4084, 0.7208], ["O", 0.363, 0.4334, 0.7892], ["O", 0.6899, 0.0013, 0.9505], ["O", 0.6026, 0.288, 0.8192], ["Tm", 0.5034, 0.1237, 0.8344], ["O", 0.5531, 0.9491, 0.5393], ["Tm", 0.8053, 0.3655, 0.7083], ["O", 0.0896, 0.8868, 0.8561], ["O", 0.6547, 0.5775, 0.8546], ["Tm", 0.0395, 0.1313, 0.7277], ["O", 0.9254, 0.3617, 0.4831], ["O", 0.1023, 0.9785, 0.7659], ["Tm", 0.0667, 0.686, 0.7184], ["O", 0.6325, 0.6501, 0.9725], ["Tm", 0.5027, 0.7408, 0.8349], ["O", 0.295, 0.4832, 0.572], ["Tm", 0.0641, 0.5263, 0.9143], ["Zn", 0.3983, 0.2145, 0.9179], ["O", 0.8556, 0.4844, 0.623], ["Tm", 0.7751, 0.2092, 0.8057], ["O", 0.142, 0.7212, 0.782], ["O", 0.8773, 0.8731, 0.9789], ["O", 0.0535, 0.1259, 0.9748], ["O", 0.4149, 0.1326, 0.5291], ["O", 0.3488, 0.9586, 0.5965], ["Tm", 0.227, 0.0519, 0.5526], ["O", 0.4069, 0.1749, 0.7784], ["Tm", 0.955, 0.4752, 0.5578], ["Tm", 0.7104, 0.8586, 0.5785], ["O", 0.3528, 0.9392, 0.7305], ["O", 0.9871, 0.2863, 0.69], ["O", 0.3714, 0.722, 0.6167], ["Tm", 0.2516, 0.8702, 0.7857], ["Zn", 0.8731, 0.6688, 0.6328], ["O", 0.3974, 0.595, 0.8641], ["Tm", 0.9663, 0.3974, 0.8231], ["O", 0.0172, 0.3573, 0.95], ["O", 0.2774, 0.3382, 0.4948], ["Tm", 0.9822, 0.9019, 0.9156], ["O", 0.9696, 0.2129, 0.793], ["Tm", 0.5053, 0.4438, 0.8429], ["O", 0.8159, 0.4114, 0.7789], ["Tm", 0.0135, 0.0402, 0.8232], ["Tm", 0.7297, 0.1624, 0.9165], ["Tm", 0.8883, 0.0928, 0.5658], ["O", 0.5602, 0.5188, 0.7799], ["O", 0.3813, 0.3725, 0.9743], ["O", 0.8596, 0.8089, 0.8715], ["O", 0.6532, 0.7621, 0.7876], ["Tm", 0.6287, 0.5676, 0.5399], ["O", 0.8335, 0.2943, 0.8699], ["Zn", 0.99, 0.4435, 0.6525], ["Tm", 0.383, 0.3154, 0.5545], ["O", 0.0086, 0.7058, 0.9463], ["Tm", 0.7348, 0.586, 0.7902], ["O", 0.229, 0.5546, 0.9509], ["O", 0.1537, 0.4104, 0.6453], ["O", 0.444, 0.0434, 0.896], ["O", 0.3069, 0.7091, 0.5114], ["Tm", 0.5141, 0.0803, 0.5952], ["O", 0.8991, 0.8985, 0.5903], ["O", 0.168, 0.9295, 0.9425], ["O", 0.7827, 0.4708, 0.5373], ["O", 0.9836, 0.5203, 0.7088], ["O", 0.345, 0.9326, 0.4989], ["Tm", 0.6994, 0.088, 0.6777], ["O", 0.8279, 0.25, 0.9668], ["O", 0.3942, 0.286, 0.8622], ["Tm", 0.8483, 0.8756, 0.734], ["O", 0.936, 0.9909, 0.5079], ["O", 0.6224, 0.6332, 0.4717], ["O", 0.1387, 0.1263, 0.4856], ["Tm", 0.5442, 0.3263, 0.7539], ["Tm", 0.2537, 0.2822, 0.8112], ["O", 0.719, 0.2709, 0.6528], ["O", 0.1106, 0.3694, 0.8703], ["O", 0.258, 0.213, 0.5875], ["Tm", 0.2681, 0.5648, 0.6353], ["Tm", 0.2671, 0.5274, 0.5084], ["O", 0.3834, 0.7158, 0.7786], ["O", 0.1451, 0.87, 0.5289], ["Tm", 0.3408, 0.8677, 0.6624], ["O", 0.1547, 0.6362, 0.8684], ["O", 0.4751, 0.4822, 0.5078], ["Tm", 0.4303, 0.5808, 0.7297], ["Zn", 0.8529, 0.3775, 0.9224], ["O", 0.7637, 0.2132, 0.5256], ["O", 0.1967, 0.2374, 0.744], ["Tm", 0.7418, 0.3382, 0.5882], ["Tm", 0.7531, 0.6672, 0.9011], ["O", 0.1223, 0.451, 0.7888], ["Tm", 0.0298, 0.9286, 0.6482], ["O", 0.5021, 0.0542, 0.6645]]}, "structure_after_r2scan": {"lattice_angstrom": [[11.361, 0.0, 0.0], [0.0, 11.361, 0.0], [0.0, 0.0, 30.713]], "sites_fractional": [["Ge", 0.0096, 0.0379, 0.4606], ["Ge", 0.2201, 0.2396, 0.4557], ["Ge", 0.9929, 0.4841, 0.4539], ["Ge", 0.2228, 0.8303, 0.4839], ["Ge", 0.4648, 0.0309, 0.4909], ["Ge", 0.7868, 0.2792, 0.4725], ["Ge", 0.5032, 0.5265, 0.4509], ["Ge", 0.7273, 0.746, 0.46], ["Ge", 0.1222, 0.3745, 0.4065], ["Ge", 0.3816, 0.1305, 0.4215], ["Ge", 0.1183, 0.8878, 0.4174], ["Ge", 0.3508, 0.6468, 0.4149], ["Ge", 0.6342, 0.377, 0.4213], ["Ge", 0.8663, 0.1399, 0.4163], ["Ge", 0.6046, 0.8968, 0.4238], ["Ge", 0.8698, 0.6287, 0.4169], ["Ge", 0.9934, 0.2473, 0.3665], ["Ge", 0.2582, 0.0031, 0.3721], ["Ge", 0.0007, 0.7493, 0.3712], ["Ge", 0.2572, 0.5037, 0.3673], ["Ge", 0.5069, 0.2522, 0.3725], ["Ge", 0.7449, 0.9974, 0.3726], ["Ge", 0.5023, 0.7536, 0.3714], ["Ge", 0.7505, 0.4993, 0.37], ["Ge", 0.125, 0.125, 0.3237], ["Ge", 0.375, 0.375, 0.3237], ["Ge", 0.125, 0.625, 0.3237], ["Ge", 0.375, 0.875, 0.3237], ["Ge", 0.625, 0.125, 0.3237], ["Ge", 0.875, 0.375, 0.3237], ["Ge", 0.625, 0.625, 0.3237], ["Ge", 0.875, 0.875, 0.3237], ["Ge", 0.0, 0.0, 0.2774], ["Ge", 0.25, 0.25, 0.2774], ["Ge", 0.0, 0.5, 0.2774], ["Ge", 0.25, 0.75, 0.2774], ["Ge", 0.5, 0.0, 0.2774], ["Ge", 0.75, 0.25, 0.2774], ["Ge", 0.5, 0.5, 0.2774], ["Ge", 0.75, 0.75, 0.2774], ["Ge", 0.125, 0.375, 0.2312], ["Ge", 0.375, 0.125, 0.2312], ["Ge", 0.125, 0.875, 0.2312], ["Ge", 0.375, 0.625, 0.2312], ["Ge", 0.625, 0.375, 0.2312], ["Ge", 0.875, 0.125, 0.2312], ["Ge", 0.625, 0.875, 0.2312], ["Ge", 0.875, 0.625, 0.2312], ["Ge", 0.0, 0.25, 0.185], ["Ge", 0.25, 0.0, 0.185], ["Ge", 0.0, 0.75, 0.185], ["Ge", 0.25, 0.5, 0.185], ["Ge", 0.5, 0.25, 0.185], ["Ge", 0.75, 0.0, 0.185], ["Ge", 0.5, 0.75, 0.185], ["Ge", 0.75, 0.5, 0.185], ["Ge", 0.125, 0.125, 0.1387], ["Ge", 0.375, 0.375, 0.1387], ["Ge", 0.125, 0.625, 0.1387], ["Ge", 0.375, 0.875, 0.1387], ["Ge", 0.625, 0.125, 0.1387], ["Ge", 0.875, 0.375, 0.1387], ["Ge", 0.625, 0.625, 0.1387], ["Ge", 0.875, 0.875, 0.1387], ["Ge", 0.999, 0.9983, 0.0926], ["Ge", 0.2485, 0.25, 0.0906], ["Ge", 0.0021, 0.4987, 0.0921], ["Ge", 0.2489, 0.7539, 0.0901], ["Ge", 0.4921, 0.0047, 0.0899], ["Ge", 0.7466, 0.2515, 0.0922], ["Ge", 0.5007, 0.5014, 0.0929], ["Ge", 0.746, 0.7527, 0.0942], ["Ge", 0.1177, 0.3702, 0.0436], ["Ge", 0.3663, 0.1274, 0.0388], ["Ge", 0.1277, 0.8859, 0.0424], ["Ge", 0.3749, 0.6207, 0.0458], ["Ge", 0.628, 0.3838, 0.0448], ["Ge", 0.8668, 0.1204, 0.0484], ["Ge", 0.6164, 0.8696, 0.0472], ["Ge", 0.871, 0.6272, 0.0495], ["Ge", 0.9704, 0.2526, 0.9984], ["Ge", 0.1966, 0.0464, 0.9853], ["Ge", 0.9822, 0.7596, 0.0036], ["Ge", 0.271, 0.4771, 0.0001], ["Ge", 0.4912, 0.2763, 0.9994], ["Ge", 0.7602, 0.9712, 0.0029], ["Ge", 0.5104, 0.7328, 0.999], ["Ge", 0.73, 0.5374, 0.0], ["Tm", 0.2498, 0.5805, 0.8107], ["O", 0.9032, 0.0158, 0.6914], ["O", 0.4388, 0.7926, 0.9524], ["O", 0.2513, 0.1416, 0.9388], ["O", 0.0567, 0.0599, 0.5917], ["Tm", 0.9998, 0.7229, 0.8327], ["O", 0.1566, 0.0778, 0.6742], ["O", 0.7781, 0.7606, 0.5162], ["O", 0.3298, 0.828, 0.8574], ["O", 0.4748, 0.7389, 0.6935], ["O", 0.6241, 0.4531, 0.705], ["Tm", 0.086, 0.2131, 0.9084], ["Tm", 0.5265, 0.8629, 0.7442], ["O", 0.8994, 0.7064, 0.7723], ["O", 0.8493, 0.9815, 0.7917], ["O", 0.9785, 0.6497, 0.582], ["O", 0.4197, 0.5201, 0.6581], ["O", 0.9153, 0.5631, 0.8627], ["Tm", 0.5291, 0.3636, 0.6531], ["O", 0.9254, 0.7721, 0.6806], ["Tm", 0.2615, 0.9863, 0.8878], ["O", 0.2323, 0.5703, 0.7125], ["O", 0.5538, 0.2339, 0.949], ["O", 0.1752, 0.1251, 0.852], ["O", 0.8026, 0.5204, 0.9486], ["O", 0.7018, 0.0466, 0.6022], ["O", 0.5243, 0.9365, 0.8108], ["Tm", 0.297, 0.6958, 0.9095], ["O", 0.0633, 0.547, 0.5014], ["O", 0.6023, 0.4908, 0.6007], ["Tm", 0.0962, 0.2219, 0.6276], ["Tm", 0.9647, 0.7944, 0.5389], ["O", 0.6224, 0.8057, 0.8858], ["O", 0.4129, 0.3105, 0.7039], ["Tm", 0.5447, 0.6545, 0.6337], ["O", 0.713, 0.7422, 0.629], ["Zn", 0.5442, 0.9199, 0.9226], ["O", 0.7012, 0.2177, 0.7373], ["O", 0.5324, 0.2722, 0.5884], ["O", 0.9405, 0.073, 0.8963], ["O", 0.6912, 0.087, 0.8522], ["Tm", 0.716, 0.9057, 0.8334], ["O", 0.5594, 0.729, 0.5667], ["O", 0.6711, 0.9372, 0.7142], ["O", 0.1573, 0.793, 0.6681], ["Tm", 0.3998, 0.8155, 0.5562], ["Tm", 0.3384, 0.1378, 0.7138], ["O", 0.9361, 0.2784, 0.5845], ["Tm", 0.1378, 0.4036, 0.7206], ["O", 0.3629, 0.429, 0.7937], ["O", 0.6944, 0.9962, 0.9508], ["O", 0.6009, 0.2882, 0.82], ["Tm", 0.5044, 0.1218, 0.8352], ["O", 0.5446, 0.9548, 0.5355], ["Tm", 0.7999, 0.3743, 0.7061], ["O", 0.0889, 0.8877, 0.8595], ["O", 0.6502, 0.5785, 0.8563], ["Tm", 0.0362, 0.1251, 0.7279], ["O", 0.9214, 0.3641, 0.4823], ["O", 0.1088, 0.9829, 0.7693], ["Tm", 0.0545, 0.6799, 0.7208], ["O", 0.6327, 0.6475, 0.9748], ["Tm", 0.5023, 0.7352, 0.8354], ["O", 0.2796, 0.4899, 0.5708], ["Tm", 0.0599, 0.5248, 0.9155], ["Zn", 0.404, 0.2053, 0.9199], ["O", 0.8481, 0.482, 0.6247], ["Tm", 0.7723, 0.2131, 0.8032], ["O", 0.1414, 0.7228, 0.7829], ["O", 0.8778, 0.874, 0.9826], ["O", 0.0562, 0.1259, 0.9771], ["O", 0.4048, 0.1395, 0.5286], ["O", 0.3469, 0.9631, 0.5978], ["Tm", 0.2204, 0.0545, 0.5533], ["O", 0.4048, 0.1719, 0.7789], ["Tm", 0.9503, 0.4704, 0.5577], ["Tm", 0.7036, 0.8599, 0.5766], ["O", 0.3521, 0.9403, 0.7285], ["O", 0.9843, 0.2812, 0.6893], ["O", 0.362, 0.7252, 0.6154], ["Tm", 0.255, 0.8695, 0.786], ["Zn", 0.8628, 0.6643, 0.6325], ["O", 0.3941, 0.5941, 0.8655], ["Tm", 0.9662, 0.3959, 0.8235], ["O", 0.0168, 0.3582, 0.9522], ["O", 0.2623, 0.3414, 0.4959], ["Tm", 0.9835, 0.8961, 0.9185], ["O", 0.9677, 0.2105, 0.7947], ["Tm", 0.5007, 0.4402, 0.8455], ["O", 0.8121, 0.4085, 0.7792], ["Tm", 0.0114, 0.0382, 0.8245], ["Tm", 0.7634, 0.1453, 0.9131], ["Tm", 0.882, 0.0928, 0.5641], ["O", 0.5576, 0.5203, 0.7817], ["O", 0.3794, 0.3776, 0.9783], ["O", 0.8595, 0.8085, 0.8733], ["O", 0.6591, 0.7629, 0.7862], ["Tm", 0.6248, 0.5711, 0.5383], ["O", 0.8399, 0.293, 0.8707], ["Zn", 0.9871, 0.4439, 0.6518], ["Tm", 0.3729, 0.3225, 0.5543], ["O", 0.008, 0.7073, 0.9493], ["Tm", 0.7337, 0.5827, 0.7924], ["O", 0.2248, 0.5545, 0.9525], ["O", 0.1485, 0.4103, 0.645], ["O", 0.4446, 0.0382, 0.8965], ["O", 0.3029, 0.7133, 0.5084], ["Tm", 0.5087, 0.0875, 0.5937], ["O", 0.8921, 0.8958, 0.588], ["O", 0.1695, 0.9276, 0.9447], ["O", 0.7779, 0.4709, 0.5373], ["O", 0.9753, 0.5121, 0.7098], ["O", 0.3316, 0.9403, 0.4993], ["Tm", 0.6952, 0.0952, 0.6775], ["O", 0.8293, 0.2472, 0.9678], ["O", 0.3935, 0.2776, 0.8637], ["Tm", 0.8326, 0.8681, 0.7333], ["O", 0.9316, 0.9885, 0.5068], ["O", 0.6152, 0.6334, 0.4699], ["O", 0.1308, 0.128, 0.4858], ["Tm", 0.5387, 0.3309, 0.7555], ["Tm", 0.2522, 0.2779, 0.8117], ["O", 0.713, 0.277, 0.6525], ["O", 0.1071, 0.3707, 0.8723], ["O", 0.2515, 0.2158, 0.5881], ["Tm", 0.2557, 0.5708, 0.6352], ["Tm", 0.2573, 0.5323, 0.5072], ["O", 0.385, 0.7138, 0.7783], ["O", 0.1394, 0.868, 0.5313], ["Tm", 0.3246, 0.8653, 0.6622], ["O", 0.1513, 0.6349, 0.8694], ["O", 0.4649, 0.4858, 0.507], ["Tm", 0.427, 0.5757, 0.7279], ["Zn", 0.8478, 0.3755, 0.9244], ["O", 0.7598, 0.214, 0.5237], ["O", 0.1919, 0.2339, 0.7448], ["Tm", 0.7298, 0.3382, 0.5871], ["Tm", 0.7522, 0.6659, 0.9024], ["O", 0.1225, 0.4477, 0.7892], ["Tm", 0.0176, 0.9213, 0.6471], ["O", 0.5028, 0.0965, 0.664]]}, "definitions": "The barrier for holes is the channel's valence edge less the insulator's, and that for electrons is the insulator's conduction edge less the channel's. By our own rule, the glass's valence edge passes over one filled level for every 20 anions, which in oxides usually puts it 0.2 to 0.7 eV under the highest, and with nitrogen can put it further. Its conduction edge passes over up to as many empty levels that are spread over fewer than ten atoms.", "run_times": ["r²SCAN and HSE06 on the channel's crystal in our DFT code (8 atoms): 44 s on 16 vCPUs (Intel Xeon).", "melt, quench and vibrations of the glass with PET-MAD, 6 runs (98 atoms): 1,172 to 2,228 s each on 4 vCPUs (AMD EPYC, Intel Xeon).", "r²SCAN relaxation of the glass in our DFT code, 6 runs (98 atoms): 175 to 570 s each on 16 vCPUs (AMD EPYC, Intel Xeon).", "levels of the glass in our DFT code, once with HSE06 and twice with dielectric-dependent PBE0, 6 runs (98 atoms): 226 to 388 s each on 16 vCPUs (AMD EPYC, Intel Xeon).", "melt and quench of the insulator on the channel with PET-MAD, 10 runs (229 atoms): 565 to 1,165 s each on 16 vCPUs (AMD EPYC, Intel Xeon).", "r²SCAN relaxation of the stack in our DFT code, 10 runs (229 atoms): 271 to 561 s each on 16 vCPUs (AMD EPYC, Intel Xeon)."]}